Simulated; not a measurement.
{"fragment": "Al(Me-amd)I", "formula": "AlC4H9N2I", "abbreviations": {"Me-amd": "N,N'-dimethylacetamidinate, C4H9N2"}, "face": "RhAl(110)", "about": "Part of a network of reactions for the thermal atomic layer deposition of RhAl on itself. The slab was cut from the crystal at rev-vdW-DF2's lattice (a = 2.990 Å), and is 6.4 Å thick, with its lowest 50% of atoms held and Al and Rh outermost. In rev-vdW-DF2 it had the lowest surface energy of 8 endings of 5 low-index faces that aren't polar, each in its smallest cell, at chemical potentials midway between those of the film's equilibria with its two neighbouring solids. In rev-vdW-DF2's tests of this slab with Cl, CO and an adatom, a finer k-mesh than the energies' moved an energy of adsorption by up to 0.04 eV (2.3%), a wider cell (where the site was the same) by 0.009 eV (0.5%), and more held layers by 0.06 eV (3.7%), where the percentages are of those energies' mean size.", "method": "Plane-wave PAW DFT. rev-vdW-DF2 made the structures and vibrations, from starts that learned potentials proposed, and r²SCAN+rVV10, optB88-vdW and RPBE are single points on those structures. optB88-vdW is close kin to rev-vdW-DF2, so their agreement shows little, and RPBE has no dispersion, so it binds large fragments too weakly. A star marks what is adsorbed. Each fragment is alone in its cell on a clean face, where a film that grows is crowded and rough. Energies are electronic, with no zero-point energy unless they say so. The slab is Al32Rh32, with its lowest 32 atoms held, in a cell of 1.01 nm² by 25 Å, with a dipole correction. Its k-mesh is 2×2 shifted for structures and 3×3 for energies, which are extrapolated from a Gaussian smearing of 0.2 eV. Each energy had a search for lower electronic states. rev-vdW-DF2's also tested for a magnet, and the other methods have spin only where it found one. Free molecules and solids were relaxed in rev-vdW-DF2 too, in cells and meshes of their own, and each method has one cutoff for them and the slab. Atoms count as bonded within 1.22 times the sum of their covalent radii plus 0.1 Å, and hollows of different stacking aren't told apart. Wavenumbers are with the slab held still, so by the reduced mass the stretch of a bond to one of its atoms is too low, by up to about half where that atom is much the lighter.", "search": "The learned potential PET-MAD relaxed 112 starts, which were made by docking it at random sites. It then tried 96 changes to the lowest. Another learned potential relaxed 144 more starts. DFT relaxed 7 of the proposed structures.", "known_errors": ["Against 9 binding energies of H, O and small molecules on Ru, Rh and Ir, derived from measurements, the mean absolute error was 0.33 eV (29% of the mean size) in rev-vdW-DF2, 0.49 (43%) in r²SCAN+rVV10, 0.33 (29%) in optB88-vdW and 0.29 (25%) in RPBE. In rev-vdW-DF2, all of them were too strong. RPBE's error is mostly that of NH₃ and two alkanes, which it binds too weakly or not at all. In rev-vdW-DF2, 7 differences between them of over 0.2 eV (0.61 on average) were 25% off, and 100% had the right sign. So rev-vdW-DF2 missed our pass mark (0.2 eV and 25%, with differences under 50% off and 85% right in sign). Trends between faces are barely tested. No measured case had a halogen, a precursor or a large ligand, or was on Mo or a compound.", "In all 26 whole reactions that were checked against tabulated enthalpies (of metal halides, carbonyls and RuO₄), all four methods put the way from the gaseous precursor to the film too far uphill, by a mean 1.6 to 1.9 eV a molecule (47% to 57% of the mean size). Their spread doesn't show this error, and how it's shared among the steps is unknown.", "A random 75 early fragments were searched again, about three times as hard and from another seed. In rev-vdW-DF2 that found a state over 0.1 eV lower (3% of a mean formation energy) in 6 of them, by at most 0.8 eV. The larger ones among them had had about 50 to 65 starts on PET-MAD, where later ones have 112."], "first_starts_that_became_something_else_on_PET-MAD": {"Al(Me-amd)* + I*": 35}, "formation_energy_eV": {"reaction": "Al(solid) + 4 CH4(g) + 2 NH3(g) + HI(g) → Al(Me-amd)I* + 7 H2(g)", "rev-vdW-DF2": -0.01, "r²SCAN+rVV10": 0.29, "optB88-vdW": -0.28, "RPBE": 2.05, "range": "2.33 eV, 354% of their mean size (0.57 eV without RPBE)", "signs": "differ"}, "in_rev-vdW-DF2": {"bonded": "Al to 2 Al and 1 Rh; I to 1 Rh", "bonds_to_the_slab_Å": {"Al1–Rh(s)": [2.37], "Al1–Al(s)": [3.09, 3.17], "I17–Rh(s)": [2.79]}, "own_bonds_Å": {"Al1–N6": 1.92, "C2–N6": 1.45, "Al1–C7": 2.34, "N6–C7": 1.34, "C7–C8": 1.49, "Al1–N12": 1.92, "C7–N12": 1.34, "N12–C13": 1.45, "Al1–I17": 2.88}, "bader_charge_e": 0.7, "bader_charges_e": {"Al1": 2.06, "C2": 0.36, "N6": -1.37, "C7": 0.98, "C8": 0.01, "N12": -1.37, "C13": 0.37, "I17": -0.5}, "work_function_eV": {"clean": 5.05, "with_it": 3.62}, "d_band_centre_of_the_bonded_atoms_when_clean_eV": -1.61, "largest_move_of_a_slab_atom_Å": 0.11, "wavenumbers_cm-1": "20i 19 29 39 47 55 70 94 100 101 113 132 172 200 226 261 273 326 506 557 586 590 798 934 1008 1065 1086 1106 1126 1139 1255 1348 1383 1402 1415 1427 1440 1441 1443 1448 1496 1510 2894 2897 2943 2944 2947 2987 2990 3015 3053", "poses_and_their_eV_above_it_on_the_structures_mesh": [["Al to 2 Al and 1 Rh; I to 1 Rh", 0.0], ["Al to 1 Rh; I to 1 Rh", 0.05]], "structure_Å": "Al1 0.00 0.00 2.15; C2 -2.24 -1.49 3.87; H3 -3.22 -1.01 3.94; H4 -2.04 -2.04 4.81; H5 -2.30 -2.24 3.06; N6 -1.18 -0.56 3.56; C7 -0.93 0.58 4.21; C8 -1.70 1.09 5.38; H9 -2.19 0.27 5.93; H10 -2.49 1.78 5.04; H11 -1.05 1.64 6.07; N12 0.06 1.25 3.60; C13 0.50 2.58 3.96; H14 1.20 2.93 3.18; H15 -0.33 3.30 4.01; H16 1.04 2.59 4.93; I17 2.34 -1.62 2.55; Al(s) 2.20 0.41 -0.10; Al(s) 0.45 -2.07 -0.11; Rh(s) -0.38 0.38 -0.16; Rh(s) 3.07 -2.07 -0.11"}, "doubts": ["Some of these results are doubtful; see the notes after them."], "notes_on_the_results": {"doubts": ["It has a pose 0.26 eV lower in rev-vdW-DF2 that counts as broken, though its Al–I distance is only 3.49 Å, so its energy depends on where a bond is taken to end.", "In DFT 2 of its 7 starts didn't stay whole, and the lowest of those became Al(Me-amd)* + I*, so this minimum may be a high and short-lived one, whose energy is no guide to how strongly the face binds it."]}, "run_times": ["a search for a fragment's poses with the learned potential PET-MAD (81 atoms): 584 s on 16 vCPUs (AMD EPYC).", "relaxations with a learned potential, and not DFT (81 atoms): 33 s on one shared H100.", "rev-vdW-DF2 relaxation of a slab, 8 runs (64 to 81 atoms): 21 to 452 s each on 16 vCPUs (AMD EPYC, Intel Xeon).", "rev-vdW-DF2 single point on a slab, with a search for lower electronic states, 4 runs (64 to 81 atoms): 12 to 476 s each on 16 vCPUs (AMD EPYC, Intel Xeon).", "r²SCAN+rVV10 single point on a slab, with a search for lower electronic states, 2 runs (64 to 81 atoms): 72 to 95 s each on 16 vCPUs (AMD EPYC).", "optB88-vdW single point on a slab, with a search for lower electronic states, 2 runs (64 to 81 atoms): 21 to 63 s each on 16 vCPUs (AMD EPYC).", "RPBE single point on a slab, with a search for lower electronic states, 2 runs (64 to 81 atoms): 18 to 27 s each on 16 vCPUs (AMD EPYC).", "rev-vdW-DF2 force constants of an adsorbate by finite differences in the DFT code, 3 runs (81 atoms): 375 to 1,201 s each on 16 vCPUs (AMD EPYC, Intel Xeon)."]}